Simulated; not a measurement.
{"formula": "WNi5Rh2", "space_group": "C2/m", "property": "magnetocrystalline anisotropy and orbital moments", "method": {"name": "r²SCAN with spin–orbit coupling, in the projected form, by second variation, summed by tetrahedra, without the spins' canting", "program": "dft", "known_error": "On 20 ferromagnetic metals in our tests, given their measured structures and orders, it had the measured easy direction for 16 and the anisotropy constant within a factor of two for 10, but another order can reverse its sign. r²SCAN has no unique form for spins that can tilt. On 60 random magnets with small cells, in the DFT code but with smearing, older PAW data and coarser k-meshes, the spin–orbit part in its multicollinear form, which we trust less, differed from the projected form's by a median of 21%, and had the other sign for 6."}, "notes": ["With so heavy an element, second variation can be a third off a self-consistent result.", "The anisotropy is for 0 K, and includes the dipolar energy. We haven't tested the orbital moments against measurements.", "The remaining notes are on the crystal's structure and ground state.", "r²SCAN can give a metal moments that are too large, or that the real one lacks, and can choose the wrong order."], "caution": "The crystal's structure or ground state is in some doubt; see the notes after the results.", "values": {"anisotropy_constant_MJ_per_m3": 0.93, "anisotropy_energy_meV_per_magnetic_atom": 0.19, "easy_axis": "[−0.97 0 1]", "hard_axis": "b", "direction_is_clear_of_the_k_point_error": true, "orbital_moments_μB": {"spins along [−0.97 0 1]": {"Ni1": 0.062, "Ni2": 0.016, "Ni3": 0.045, "Rh": 0.034}, "spins along [0.86 0 1]": {"Ni1": 0.047, "Ni2": 0.011, "Ni3": 0.046, "Rh": 0.033}}}, "structure": {"cell": {"a": 8.188, "b": 3.607, "c": 7.278, "beta": 116.36}, "sites": [["W", "2a", 0, 0, 0], ["Ni", "2c", 0, 0, 0.5], ["Ni", "4i", 0.2483, 0, 0.8707], ["Ni", "4i", 0.2533, 0, 0.3804], ["Rh", "4i", 0.4991, 0, 0.7495]], "relaxed_in": "r²SCAN", "starting_structure": "a calculated one from the Alexandria database"}, "ground_state": {"method": "r²SCAN", "program": "dft", "energy_above_hull_meV_per_atom": 95, "magnetic_order": "antiferromagnetic", "kind_of_order_is_decided_in_this_method": false}, "notes_on_the_results": {"notes": ["In the calculated order, spins are parallel out to 5.16 Å, and opposed in all of the Ni3–Ni3 pairs at 5.24 Å and in none at 5.69 Å. That leaves out the Ni atoms with smaller moments. An element's sites are numbered as they come in the structure. The real crystal's pattern can be another.", "Spin–orbit coupling is added to the collinear state by second variation. In r²SCAN the spin moments within atomic spheres are Ni1 ±0.81, Ni2 ±0.21, Ni3 ±0.70, Rh ±0.35 μB. The magnetic atoms are taken to be those of Ni1 and Ni3.", "The easiest direction is [−0.97 0 1]. Spins along [0.86 0 1] cost 0.186 meV per magnetic atom more, and along b, the hardest, 0.223. The barrier between the first two is K = 0.93 MJ/m³, to within about 0.08 from the k-points and how they are summed.", "In meV per magnetic atom, the energy along [0.86 0 1] less that along [−0.97 0 1] is made of +0.147 from spin–orbit coupling in second variation with smearing, +0.031 from removing the smearing and +0.008 from the dipolar fields between the atoms (without a sample's shape). Half the change in each element's spin–orbit energy is W +0.027, Ni +0.165, Rh −0.042. That splits what two elements cause together equally between them, and would add up to the first part if second order were exact.", "Orbital moments are means over a site's atoms, projected on orthogonalised (Löwdin) atomic orbitals, in second variation, and positive where parallel to the atom's spin.", "The dipolar part is summed over the spin density of the run without spin–orbit coupling. It leaves out each atom's field on itself, taking an atom to be all the points that lie nearest to it.", "In its projected form, r²SCAN sees the spin density only along the direction that is being tested, so a tilt of the spins away from that direction has no exchange field. Symmetry lets the spins cant when they lie along some of these directions. The projected form leaves out the energy of that canting, which can exceed the whole anisotropy, and reverse its sign.", "The finest k-mesh has 6,075 points. The directions' energies are summed on it by tetrahedra, which have no smearing but converge more slowly with the k-mesh. The density, the spin and orbital moments and the elements' shares have a Gaussian smearing of 0.1 eV. The PAW data and the cutoff, of 528 eV, are the defaults of the DFT code.", "The remaining notes are on the crystal's structure and ground state.", "The magnetic order is undecided, since the lowest states are too close to rank with confidence."]}, "run_times": {"this_property": ["r²SCAN single point (16 atoms, 225 k-points, spin-polarised): 54 s on 8 vCPUs (Intel Xeon).", "NumPy and SciPy, dipolar sum over the spin density: 7 s on 8 vCPUs (Intel Xeon).", "r²SCAN single point with force-theorem magnetic anisotropy, continued from the converged state, 2 runs (16 atoms, 225 k-points, spin-polarised): 11 min (1,800-point k-mesh for the non-self-consistent bands) and 28 min (6,075-point k-mesh for the non-self-consistent bands) on 8 vCPUs (Intel Xeon).", "Together these used 5.3 vCPU-hours."]}}